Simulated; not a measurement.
{"formula": "GaICl", "space_group": "C2/m", "property": "refractive index and optical absorption", "method": {"name": "r²SCAN+rVV10 by independent particles, moved to HSE06's gap, without excitons, local fields, phonons or spin–orbit coupling", "program": "dft", "known_error": "In our tests on 54 crystals with direct gaps over 1.2 eV, it missed the refractive index measured below the gap by 3% on average, while Abbe numbers were about a quarter too high, and absorption near the edge was often only half the measured."}, "notes": ["Local fields would lower the index and the absorption most for light polarised perpendicular to its chains. If p, d or f levels of I form a band edge, spin–orbit coupling mixes them, which can shrink the spread between polarisations.", "The onsets share the error of HSE06's gap. In our tests on 31 oxides and halides of Zn, Cd, Ga, In, Ge, Sn or Sb, HSE06's gap was nearly always narrower than the measured one, by 0.55 eV on average.", "Coordinates of k are in the reciprocal axes of the conventional cell.", "The remaining notes are on the crystal's structure and ground state.", "The gap of a halide in r²SCAN+rVV10 is typically 25 to 35% too narrow, by our tests."], "caution": "Some of these results are doubtful; see the notes after them.", "values": {"refractive_index_at_long_wavelengths": 2.05, "electronic_permittivity": 4.22, "refractive_index_at_589_nm": 2.15, "refractive_index_at_589_nm_by_polarisation": {"at 52° from c": 1.98, "along b": 2.23, "at 35° from a": 2.24}, "birefringence_at_long_wavelengths": 0.21, "birefringence_at_589_nm": 0.264, "abbe_number": 14, "onset_of_direct_absorption_at_1_per_μm_eV": 3.11, "onset_above_band_gap_eV": 0.04, "onset_of_direct_absorption_at_10_per_μm_eV": 3.97, "direct_absorption_at_589_nm_per_μm": 0, "efficiency_of_an_ideal_solar_cell_0.5_μm_thick_by_direct_absorption_percent": 3.3}, "structure": {"cell": {"a": 16.364, "b": 3.984, "c": 6.5, "beta": 106.46}, "sites": [["Ga", "4i", 0.0757, 0, 0.0264], ["I", "4i", 0.3779, 0, 0.1934], ["Cl", "4i", 0.1626, 0, 0.3447]], "relaxed_in": "r²SCAN+rVV10", "starting_structure": "a calculated one from the Alexandria database"}, "ground_state": {"method": "r²SCAN+rVV10", "program": "dft", "energy_above_hull_meV_per_atom": 15, "magnetic_order": "none"}, "notes_on_the_results": {"notes": ["Every transition is moved up by 0.53 eV, which makes the least direct gap 3.07 eV, as in HSE06. That is also its band gap.", "The transition across r²SCAN+rVV10's least direct gap, at the zone-boundary point k = (1, 0, 0), is allowed: its Kane energy 2|p|²/m is 1.80 eV, as a mean over polarisations.", "Some polarisation reaches 1 per μm at 3.07 eV, and at 4.15 eV all of them do, a spread of 1.08 eV. The first polarisation lies at 26° from a and the last at 35° from c, 83° apart.", "Up to 10 eV, the mean ε₂, smoothed by 0.1 eV, has peaks of 4.0 at 4.3 eV, 5.0 at 5.7 eV, 5.7 at 6.6 eV and 5.4 at 8.6 eV.", "Sunlight (AM1.5G) offers 1.5 mA/cm² above the band gap of 3.07 eV, of which a film 500 nm thick on a mirror, with no reflection at its front, absorbs 1.3. With only the radiative loss of a perfect absorber with that gap, a film's efficiency would be 3.3%.", "Spin–orbit coupling, which is left out, narrows the least direct gap by 0.08 eV, and may move the onsets by as much."]}, "run_times": {"this_property": ["HSE06 single point with band energies (6 atoms, 48 k-points, bands at 3 k-points): 15 s on 16 vCPUs (AMD EPYC).", "r²SCAN+rVV10 single point with independent-particle optics (6 atoms, 96 k-points, 48-point k-mesh for the optics, 73 bands, k·p interpolation between the k-points): 47 s on 4 vCPUs (AMD EPYC).", "r²SCAN+rVV10 single point with independent-particle optics (6 atoms, 96 k-points, 1 k-point for the optics, 15 empty bands): 21 s on 4 vCPUs (AMD EPYC).", "Together these used 8.5 vCPU-minutes."]}}